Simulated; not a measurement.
{"formula": "C4H9ClO2S", "space_group": "P2_1/c", "property": "spin–orbit splittings at the band edges", "method": {"name": "r²SCAN with spin–orbit coupling", "program": "dft", "known_error": "In our tests on 11 semiconductors with no atom heavier than tellurium, r²SCAN's split-off energies were typically 5% under the measured ones (in Carrier and Wei, arXiv:cond-mat/0403409), while its gaps are usually too narrow, and its spin splittings have had only one test against measurement (Sakano et al., arXiv:1205.3005)."}, "notes": ["The bands, and so the gap, were made self-consistent with spin–orbit coupling, with no atom moved.", "The crystal has an inversion, which with time reversal keeps every level twofold, so no band's spins are split.", "Coordinates of k are in the reciprocal axes of the conventional cell.", "The remaining notes are on the crystal's structure and ground state.", "In a crystal of molecules, the gap in r²SCAN+rVV10 was typically 35 to 45% narrower than by G₀W₀ in our tests."], "structure": {"cell": {"a": 6.951, "b": 7.272, "c": 14.291, "beta": 110.34}, "sites": [["C", "4e", 0.2219, 0.2372, 0.2576], ["C", "4e", 0.2126, 0.2189, 0.5611], ["C", "4e", 0.2289, 0.5824, 0.1772], ["C", "4e", 0.2771, 0.0882, 0.0481], ["H", "4e", 0.0568, 0.2393, 0.7255], ["H", "4e", 0.047, 0.2102, 0.5458], ["H", "4e", 0.0627, 0.5657, 0.1464], ["H", "4e", 0.2333, 0.5987, 0.4473], ["H", "4e", 0.2603, 0.0924, 0.256], ["H", "4e", 0.2871, 0.2098, 0.8334], ["H", "4e", 0.2554, 0.1233, 0.5122], ["H", "4e", 0.2785, 0.6387, 0.2526], ["H", "4e", 0.2853, 0.6668, 0.129], ["O", "4e", 0.1887, 0.0324, 0.9553], ["O", "4e", 0.3937, 0.5029, 0.6154], ["S", "4e", 0.3456, 0.1396, 0.6859], ["Cl", "4e", 0.2805, 0.6534, 0.919]], "relaxed_in": "r²SCAN+rVV10", "starting_structure": "a measured one from the Crystallography Open Database"}, "values": {"r²SCAN_gap_without_the_coupling_eV": 5.03, "r²SCAN_gap_with_the_coupling_eV": 5.03, "valence_top_at": "near k = (0.25, 0.25, −0.25)", "conduction_bottom_at": "zone-boundary point k = (0.5, 0, 0)", "valence_spin_splitting_meV": 0, "valence_spin_splitting_coefficient_α_eV_Å": 0, "conduction_spin_splitting_meV": 0, "conduction_spin_splitting_coefficient_α_eV_Å": 0}, "ground_state": {"method": "r²SCAN+rVV10", "program": "dft", "energy_above_hull_meV_per_atom": 104, "magnetic_order": "none"}, "notes_on_the_results": {"notes": ["Without the coupling, neither edge is a threefold level that lies clear of the other bands, so no split-off energy is given."]}, "run_times": {"this_property": ["r²SCAN single point, 2 runs (68 atoms): 9 s (18 k-points) and 19 s (75 k-points) on 16 vCPUs (Intel Xeon).", "r²SCAN single point with band energies, 2 runs (68 atoms, 18 k-points): 15 s (bands at 68 k-points) and 29 s (bands at 50 k-points) on 16 vCPUs.", "r²SCAN+SOC single point with band energies (68 atoms, 18 k-points, with a search for the band edges over many further k-points): 31 s on 16 vCPUs (Intel Xeon).", "Together these used 27 vCPU-minutes."]}}